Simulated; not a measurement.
{"series": "Binding of Cl⁻, to give Sn(II) with n × chloride, at a net charge of +2 − n", "what_changes": "the number of ligands, n", "about": "These values are gathered from the members' own records, and the series may have further members that aren't given here. A pair of members is compared in the methods that have both. The methods disagree on it if two put it in opposite orders, each by more than any stated margin, and it's otherwise too close to tell if one is within that margin. Signs are counted likewise. A percentage is null where the mean size is within the margin. Agreement between methods doesn't show that they're right.", "quantities": [{"quantity": "log₁₀ K of binding, with 12 outer waters", "methods_and_checks": ["Single points in def2-TZVPD and SMD water, with any CCSD(T) in a local approximation (DLPNO) and near its basis limit, on B3LYP-D4's structures and vibrations of the lowest forms that a learned potential proposed, at 25 °C. Any CCSD(T) has ωB97M-V's outer waters. All methods share their arrangements, which scatter by about 6 kJ/mol a solute, so small differences between members may be chance. Against 553 binding constants that were measured, or follow from measured constants, ωB97M-V's values with 12 outer waters were 2.5 powers of ten off on average (50% of their mean size), with a mean error of +1.8. The other methods' average misses were: PBE0-D3(BJ) 3.3, r²SCAN-D4 2.9, CCSD(T) 2.5 (on 131). Between like-charged cases that differ only in the ion or the ligand, the 2741 changes were off by 67% of their measured mean size, and 92% of the 1754 of a power of ten or more had the right sign. Within one oxidation state, the 2708 changes were off by 67% of their measured mean size, and 92% of the 1736 of a power of ten or more had the right sign. The check of ωB97M-V, whose marks were 2 powers of ten, 50% and 85%, was missed."], "members": [{"member": "n = 1", "note": "[Sn(H₂O)₅]²⁺ + Cl⁻ ⇌ [SnCl(H₂O)₃]⁺ + 2 H₂O.", "ωB97M-V": 0.3, "PBE0-D3(BJ)": 1.9, "r²SCAN-D4": 0.8, "CCSD(T)": 2.9}, {"member": "n = 2", "note": "[SnCl(H₂O)₃]⁺ + Cl⁻ ⇌ [SnCl₂(H₂O)] + 2 H₂O.", "ωB97M-V": 0.9, "PBE0-D3(BJ)": 2.8, "r²SCAN-D4": 0.9, "CCSD(T)": 3.2}, {"member": "n = 3", "note": "[SnCl₂(H₂O)] + Cl⁻ ⇌ [SnCl₃]⁻ + H₂O.", "ωB97M-V": -0.5, "PBE0-D3(BJ)": -1.4, "r²SCAN-D4": -1.7, "CCSD(T)": 0.7}, {"member": "n = 4", "note": "[SnCl₃]⁻ + Cl⁻ ⇌ [SnCl₄]²⁻. Its record lists a doubt.", "ωB97M-V": -2.4, "PBE0-D3(BJ)": -2.7, "r²SCAN-D4": -3.1, "CCSD(T)": -2.5}], "agreement": {"margin": 0.5, "all methods": {"on_each_member's_sign": {"agree": 2, "disagree": 1, "too_close_to_tell": 1}, "on_each_pair's_order": {"agree": 5, "disagree": 0, "too_close_to_tell": 1}}, "PBE0-D3(BJ) against ωB97M-V": {"on_each_member's_sign": {"agree": 2, "disagree": 0, "too_close_to_tell": 2}, "on_each_pair's_order": {"agree": 6, "disagree": 0}, "mean_difference": 0.575, "mean_absolute_difference_as_percent_of_the_mean_size": 114.6, "mean_absolute_difference_in_changes_between_members_as_percent_of_their_mean_size": 96.3}, "r²SCAN-D4 against ωB97M-V": {"on_each_member's_sign": {"agree": 2, "disagree": 0, "too_close_to_tell": 2}, "on_each_pair's_order": {"agree": 5, "disagree": 0, "too_close_to_tell": 1}, "mean_difference": -0.35, "mean_absolute_difference_as_percent_of_the_mean_size": 58.5, "mean_absolute_difference_in_changes_between_members_as_percent_of_their_mean_size": 54.2}, "CCSD(T) against ωB97M-V": {"on_each_member's_sign": {"agree": 2, "disagree": 0, "too_close_to_tell": 2}, "on_each_pair's_order": {"agree": 5, "disagree": 0, "too_close_to_tell": 1}, "mean_difference": 1.5, "mean_absolute_difference_as_percent_of_the_mean_size": 151.2, "mean_absolute_difference_in_changes_between_members_as_percent_of_their_mean_size": 86.0}}}, {"quantity": "log₁₀ K of binding, with no outer waters", "methods_and_checks": ["Single points in def2-TZVPD and SMD water, with any CCSD(T) in a local approximation (DLPNO) and near its basis limit, on B3LYP-D4's structures and vibrations of the lowest forms that a learned potential proposed, at 25 °C. Each species' form was chosen by ωB97M-V, allowing for outer waters, and so needn't be its lowest without them, or in another method. Against 553 binding constants that were measured, or follow from measured constants, ωB97M-V's values with no outer waters were 9.3 powers of ten off on average (185% of their mean size), with a mean error of +9.3. The other methods' average misses were: PBE0-D3(BJ) 10.0, r²SCAN-D4 10.1, LC-ωPBE-D3(BJ) 10.4, CCSD(T) 9.1 (on 188). Between like-charged cases that differ only in the ion or the ligand, the 2741 changes were off by 121% of their measured mean size, and 93% of the 1754 of a power of ten or more had the right sign. Within one oxidation state, the 2708 changes were off by 120% of their measured mean size, and 93% of the 1736 of a power of ten or more had the right sign. The check of ωB97M-V, whose marks were 2 powers of ten, 50% and 85%, was missed."], "members": [{"member": "n = 1", "note": "[Sn(H₂O)₅]²⁺ + Cl⁻ ⇌ [SnCl(H₂O)₃]⁺ + 2 H₂O.", "ωB97M-V": 13.0, "PBE0-D3(BJ)": 14.1, "r²SCAN-D4": 13.5, "LC-ωPBE-D3(BJ)": 14.4, "CCSD(T)": 15.7}, {"member": "n = 2", "note": "[SnCl(H₂O)₃]⁺ + Cl⁻ ⇌ [SnCl₂(H₂O)] + 2 H₂O.", "ωB97M-V": 10.0, "PBE0-D3(BJ)": 11.3, "r²SCAN-D4": 10.7, "LC-ωPBE-D3(BJ)": 11.1, "CCSD(T)": 12.3}, {"member": "n = 3", "note": "[SnCl₂(H₂O)] + Cl⁻ ⇌ [SnCl₃]⁻ + H₂O.", "ωB97M-V": 8.7, "PBE0-D3(BJ)": 9.7, "r²SCAN-D4": 9.6, "LC-ωPBE-D3(BJ)": 9.2, "CCSD(T)": 10.0}, {"member": "n = 4", "note": "[SnCl₃]⁻ + Cl⁻ ⇌ [SnCl₄]²⁻. Its record lists a doubt.", "ωB97M-V": -2.1, "PBE0-D3(BJ)": -1.9, "r²SCAN-D4": -1.8, "LC-ωPBE-D3(BJ)": -2.9, "CCSD(T)": -2.2}], "agreement": {"margin": 0.5, "all methods": {"on_each_member's_sign": {"agree": 4, "disagree": 0}, "on_each_pair's_order": {"agree": 6, "disagree": 0}}, "PBE0-D3(BJ) against ωB97M-V": {"on_each_member's_sign": {"agree": 4, "disagree": 0}, "on_each_pair's_order": {"agree": 6, "disagree": 0}, "mean_difference": 0.9, "mean_absolute_difference_as_percent_of_the_mean_size": 10.7, "mean_absolute_difference_in_changes_between_members_as_percent_of_their_mean_size": 7.3}, "r²SCAN-D4 against ωB97M-V": {"on_each_member's_sign": {"agree": 4, "disagree": 0}, "on_each_pair's_order": {"agree": 6, "disagree": 0}, "mean_difference": 0.6, "mean_absolute_difference_as_percent_of_the_mean_size": 7.1, "mean_absolute_difference_in_changes_between_members_as_percent_of_their_mean_size": 4.3}, "LC-ωPBE-D3(BJ) against ωB97M-V": {"on_each_member's_sign": {"agree": 4, "disagree": 0}, "on_each_pair's_order": {"agree": 6, "disagree": 0}, "mean_difference": 0.55, "mean_absolute_difference_as_percent_of_the_mean_size": 11.2, "mean_absolute_difference_in_changes_between_members_as_percent_of_their_mean_size": 15.5}, "CCSD(T) against ωB97M-V": {"on_each_member's_sign": {"agree": 4, "disagree": 0}, "on_each_pair's_order": {"agree": 6, "disagree": 0}, "mean_difference": 1.55, "mean_absolute_difference_as_percent_of_the_mean_size": 18.9, "mean_absolute_difference_in_changes_between_members_as_percent_of_their_mean_size": 20.2}}}, {"quantity": "the product's shortest bond from the centre to that ligand, in Å", "methods_and_checks": ["B3LYP-D4 in C-PCM water, with no outer waters. Each species' form was chosen by ωB97M-V, allowing for outer waters, and so needn't be its lowest without them, or in another method."], "members": [{"member": "n = 1", "note": "In [SnCl(H₂O)₃]⁺.", "B3LYP-D4": 2.499}, {"member": "n = 2", "note": "In [SnCl₂(H₂O)].", "B3LYP-D4": 2.513}, {"member": "n = 3", "note": "In [SnCl₃]⁻.", "B3LYP-D4": 2.557}, {"member": "n = 4", "note": "In [SnCl₄]²⁻.", "B3LYP-D4": 2.58}]}]}